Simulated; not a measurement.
{"formula": "Eu2Cd2As3", "space_group": "C2/m", "property": "plasma frequency and Fermi velocity", "method": {"name": "r²SCAN+rVV10", "program": "The DFT code and BoltzTraP2 26.3.1", "known_error": "In our tests on 28 metals, its plasma frequencies missed the measured ones by 13% in the median and were mostly too high, most of all in the magnets Fe and FeSn, at 1.7 and 2.6 times the measured."}, "notes": ["BoltzTraP2 interpolated the bands from 3727 irreducible k-points. The sums over the Fermi surface are at 300 K, without spin–orbit coupling. The plasma frequency is Drude's, unscreened. All electrons are taken to have one mean free path λ, which isn't calculated. Correlations that make electrons heavier are left out.", "These are the figures of the magnetic order that is given, and can change much with that order.", "The remaining notes are on the crystal's structure and ground state.", "r²SCAN can make the volume of a compound of divalent Eu 5% too small."], "caution": "Some of these results are doubtful; see the notes after them.", "structure": {"cell": {"a": 16.051, "b": 4.386, "c": 12.2, "beta": 126.2}, "sites": [["Eu", "4i", 0.1041, 0, 0.4519], ["Eu", "4i", 0.23, 0, 0.8274], ["Cd", "4i", 0.0918, 0, 0.1606], ["Cd", "4i", 0.4517, 0, 0.1836], ["As", "4i", 0.1293, 0, 0.9744], ["As", "4i", 0.3378, 0, 0.6798], ["As", "4i", 0.4167, 0, 0.3791]], "relaxed_in": "r²SCAN+rVV10", "starting_structure": "a measured one from the Crystallography Open Database"}, "values": {"plasma_frequency_eV": 0.87, "rms_fermi_velocity_1e5_m_per_s": 2.4, "resistivity_times_mean_free_path_1e-16_ohm_m2": 167, "lowest_plasma_frequency_eV": 0.55, "highest_plasma_frequency_eV": 1.0, "resistivity_times_mean_free_path_along_best_axis_1e-16_ohm_m2": 123, "resistivity_times_mean_free_path_along_worst_axis_1e-16_ohm_m2": 352, "spin_polarisation_of_current_percent": 35}, "ground_state": {"method": "r²SCAN+rVV10", "program": "dft", "energy_above_hull_meV_per_atom": 6, "magnetic_order": "ferromagnetic", "kind_of_order_is_decided_in_this_method": false}, "notes_on_the_results": {"notes": ["The plasma frequency is 1.00 eV along b, 0.98 at 5° from the normal to the ab plane and 0.55 at 5° from a, with a root mean square of 0.87.", "The resistivity times λ is 123 × 10⁻¹⁶ Ω m² along b, 144 at 7° from the normal to the ab plane and 352 at 7° from a, with a harmonic mean of 167.", "The mean plasma frequency is 0.72 eV for the majority spin and 0.50 eV for the minority spin, which add in squares. In these sums the two spins have 0.10 and 0.03 states per eV and atom, with root-mean-square velocities of 2.22 and 2.97 × 10⁵ m/s. With one relaxation time, the current's spin polarisation is 35%, in favour of the majority spin.", "r²SCAN+rVV10 puts europium's filled 4f states too high, so the real crystal may be a semiconductor, with no Fermi surface.", "In this method it has few carriers, whose number rests on a slight overlap of the bands, so these figures are only rough.", "The remaining notes are on the crystal's structure and ground state.", "The magnetic order is undecided, since the lowest states are too close to rank with confidence.", "r²SCAN puts europium's filled 4f states too high, which often closes a gap, and then makes its magnetic order unreliable. In that functional the crystal's electrons nearly fill whole bands, so the real one may well be a semiconductor.", "r²SCAN+rVV10 can choose the wrong magnetic order in a metal."]}, "run_times": {"this_property": ["r²SCAN+rVV10 single point with band energies, 19 runs (14 atoms, 320 k-points, spin-polarised): from 65 s (bands at 69 k-points) to 2.3 min (bands at 408 k-points) on 16 vCPUs (AMD EPYC), summing to 36 min.", "BoltzTraP2, band interpolation and Boltzmann transport, 4 runs (14 atoms, 31 bands): from 7 s (180 irreducible k-points) to 19 s (1,224 irreducible k-points) on 4 vCPUs (AMD EPYC), summing to 46 s.", "BoltzTraP2, band interpolation and Boltzmann transport (14 atoms, 31 bands, 3,727 irreducible k-points): 44 s on 32 vCPUs (Intel Xeon).", "Together these used 10 vCPU-hours."]}}